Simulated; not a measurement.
{"formula": "La4Bi2O", "space_group": "I4/mmm", "property": "surface energy and work function", "of": {"face": "(1 0 1)", "terminations": ["LaO, with La at 0.82 Å beneath it as cut", "La, with Bi at 0.86 Å beneath it as cut"]}, "method": {"name": "r²SCAN+rVV10 on a slab", "program": "dft", "known_error": "In our r²SCAN tests, work functions were 0.2 eV too low on average and up to 0.7 (37 faces of 16 crystals), and five elements' mean surface energies within 21% of measurement; compounds' are untested."}, "notes": ["The surface stress is rough: in our test on one face of a metal, it went from 0.8 to 1.9 N/m with the mesh and the thickness.", "The slab's two sides differ, so its energy and stress are their means, and any pair of numbers is in the order of the terminations.", "The slab is bare and stoichiometric. A learned potential (PET-OMat) chose its cut and starting positions, from which r²SCAN+rVV10 relaxed it, with its middle held. A reconstruction may have been missed, and no other thickness was tried.", "The values leave out spin–orbit coupling."], "caution": "Some of these results are doubtful; see the notes after them.", "structure": {"cell": {"a": 4.799, "c": 18.054}, "sites": [["La", "4c", 0, 0.5, 0], ["La", "4e", 0, 0, 0.1762], ["Bi", "4e", 0, 0, 0.3607], ["O", "2a", 0, 0, 0]], "relaxed_in": "r²SCAN+rVV10", "starting_structure": "a calculated one from the Alexandria database", "slab": {"atoms": 21, "thickness_A": 13.9, "surface_cell": {"a": 4.8, "b": 9.64, "gamma": 104.4}}}, "values": {"mean_surface_energy_J_per_m2": 0.94, "work_function_eV": [2.36, 2.75], "mean_tensile_surface_stress_averaged_over_directions_N_per_m": 0.9, "outer_atoms_move_out_from_slab_middle_A": [{"La": 0.09, "O": -0.24}, {"La": -0.65}]}, "ground_state": {"method": "r²SCAN+rVV10", "program": "dft", "energy_above_hull_meV_per_atom": 81, "magnetic_order": "none"}, "notes_on_the_results": {"notes": ["The cut breaks 13.4 La–Bi (3.46 to 3.48 Å), 13.4 La–La (3.39 to 3.98 Å) and 4.5 La–O (2.40 to 3.18 Å) bonds per nm², for the two new faces together.", "Another cut of this face, which the learned potential puts about as low or lower, wasn't calculated to the end or failed a check."]}, "run_times": {"this_property": ["The learned potential PET-OMat, first guess at the structure, which DFT may not use (7 atoms): 8 s on 4 vCPUs (AMD EPYC).", "The learned potential PET-OMat, screening and relaxations of candidate slabs, 3 runs (at most 112 atoms): from 42 s (1 face) to 4.1 min (14 faces) on 16 vCPUs, summing to 5.8 min.", "r²SCAN+rVV10 relaxation in a fixed cell (14 atoms, 64 k-points, cell with vacuum, 5 steps): 30 s on 4 vCPUs (AMD EPYC 9R45).", "r²SCAN+rVV10 relaxation in a fixed cell, 5 runs (cell with vacuum): from 2.5 min (28 atoms, 32 k-points, 8 steps) to 14 min (56 atoms, 16 k-points, 19 steps) on 16 vCPUs, summing to 28 min.", "r²SCAN+rVV10 single point, 5 runs: from 69 s (14 atoms, 144 k-points, cell with vacuum) to 2.7 min (7 atoms, 1,008 k-points) on 4 vCPUs (Intel Xeon), summing to 9.8 min.", "r²SCAN+rVV10 single point, 6 runs: from 32 s (7 atoms, 1,080 k-points) to 2.8 min (56 atoms, 36 k-points, cell with vacuum) on 16 vCPUs (AMD EPYC), summing to 11 min.", "Together these used 12 vCPU-hours.", "These runs were for 6 cuts of its faces together."]}}